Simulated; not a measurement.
{"formula": "Ac2Pu2O7", "space_group": "Fd-3m", "property": "magnetic ground state among collinear orders", "method": {"name": "r²SCAN", "program": "dft", "known_error": "On compounds of Ce, Yb and the actinides in our tests, it told rightly whether a magnet has a net moment or is an antiferromagnet in 29 of 41, and gave moments to 30 of 43 that have no magnetic order."}, "notes": ["The moments are spins alone, and a site's is that within a sphere whose radius is about 0.4 of its atom's shortest bond.", "A label such as O2 counts that element's sites, in the structure's order.", "The values with spin–orbit coupling rest on a further run, with no atom moved and the spins started along c. All the others leave it out. A small change in an actinide's spin doesn't show that the coupling matters little.", "A partly filled 5f shell has several states in r²SCAN, and a calculation can end in one that is up to 0.1 eV per atom above the lowest, with another gap and another ranking of the magnetic orders.", "The moments on plutonium are the spins alone, without the orbital moment, which opposes the spin and is usually as large or larger. The real moments on plutonium, and their order, may be quite different, or they may vanish.", "r²SCAN puts the filled 5f levels of plutonium too high and the empty ones too low, so the real gap may be much wider than r²SCAN's, as it was by 1.5 to 2 eV in our tests of three dioxides.", "With spin–orbit coupling a gap in r²SCAN is usually too narrow, so it needn't be nearer the real one than the gap without."], "caution": "Some of these results are doubtful; see the notes after them.", "values": {"magnetic_order": "ferrimagnetic", "kind_of_order_is_decided_in_this_method": false, "net_moment_μB_per_formula_unit": 4.0, "magnetisation_T": 0.26, "site_moments_μB": {"Pu": [3.59, -3.56], "O2": [0.0, -0.05]}, "with_spin_orbit": {"sizes_of_spin_moments_μB": {"Pu": 3.39}, "net_spin_moment_μB_per_formula_unit": 3.84}, "without_it_on_the_same_k_points": {"sizes_of_spin_moments_μB": {"Pu": 3.58}, "net_spin_moment_μB_per_formula_unit": 4.0}, "list_of_orders_from_another_structure_or_filling": [{"order": "the ground state's order (spins opposed in half of the Pu–Pu pairs at 4.00 Å and half at 6.94 Å)", "energy_meV_per_magnetic_atom": -46}, {"order": "spins opposed in 1/3 of the Pu–Pu pairs at 4.00 Å and 2/3 at 6.94 Å", "energy_meV_per_magnetic_atom": -46}, {"order": "spins opposed in 2/3 of the Pu–Pu pairs at 4.00 Å and 2/3 at 6.94 Å", "energy_meV_per_magnetic_atom": -43}, {"order": "spins opposed in 2/3 of the Pu–Pu pairs at 4.00 Å and 1/3 at 6.94 Å", "energy_meV_per_magnetic_atom": -42}, {"order": "parallel spins", "energy_meV_per_magnetic_atom": 0}]}, "structure": {"origin_choice": 2, "cell": {"a": 11.349}, "sites": [["Ac", "16c", 0, 0, 0], ["Pu", "16d", 0.5, 0.5, 0.5], ["O", "8a", 0.125, 0.125, 0.125], ["O", "48f", 0.412, 0.125, 0.125]], "relaxed_in": "r²SCAN", "starting_structure": "a calculated one from the Alexandria database"}, "ground_state": {"method": "r²SCAN", "program": "dft", "energy_above_hull_meV_per_atom": 0}, "notes_on_the_results": {"notes": ["By their coarse meshes of k-points, the list's energies can be several meV off.", "The magnetic order is undecided, since the lowest states are too close to rank with confidence. One of them has opposed spins and no net moment, and the values are for another. Spins are opposed in half of the Pu–Pu pairs at 4.01 Å.", "This is the lowest state found from five collinear starts. The list's distances and energies, per Pu, are from rougher runs with fewer k-points, on the structure to which parallel spins first relaxed. With the two compared states relaxed and with the full k-points, this state lies 3.5 meV per Pu below parallel spins. The gap depends on the order: in r²SCAN and on the same k-points, another state, with opposed spins and no net moment, has a gap that is 0.15 eV narrower.", "Parallel spins gain 49 meV per Pu by a distortion that changes the crystal's symmetry, to which an opposed order led, and the comparison allows for that. Much of that gain may come from another filling of the f orbitals, and not from the atoms' moves.", "In its magnetic order, a distortion shifts atoms by up to 0.02 Å, which is averaged out in the structure that is given.", "The list is from before parallel spins gained 49 meV per Pu, so its differences hold much of that gain, and aren't couplings of the spins."]}}